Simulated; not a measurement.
{"material": "amorphous Sc₀.₆Ta₀.₄O₁.₉ on GaN", "family": "amorphous insulators on GaN and silicon carbide", "design": {"channel": "GaN", "host": "Sc", "guest": "Ta", "share": 0.4, "nitrogen": 0}, "what": "one periodic stack of amorphous Sc₀.₆Ta₀.₄O₁.₉ and GaN(0001), with two interfaces", "formula": "Ga120Sc23Ta15H18N120O81", "method": "Quenched from the melt with the learned potential PET-MAD, and partly relaxed in r²SCAN with the channel's inner planes held. The barriers use this stack's line-up, HSE06 edges for the channel, and dielectric-dependent PBE0 edges for the vibrating glass. The channel is two mirrored halves, whose backs are capped with hydrogen and face each other across a gap.", "check_against_measurements": {"summary": "Barriers for holes were compared with 18 photoemission values from three groups, mostly of simple oxides on GaN. A change of insulator within one group's values was 0.63 eV off, against 1.03 eV for predicting no change, but among the metal oxides alone it was hardly better than predicting no change. Barriers for electrons failed the same check (1.6 eV off, no better than no change), and oxynitrides, the interface's own dipole and the other properties are unchecked.", "properties": {"barrier for holes": {"bar": "missed, with an error in a change of 0.63 eV, where 0.5 was allowed and predicting no change gives 1.03", "least_change_taken_as_resolved": "0.65 eV"}}, "failed": {"barrier for electrons": "an error in a change of 1.63 eV, against a bar of 0.50 and 1.60 for predicting no change"}}, "known_limit": "Against 12 measured cases on GaN and SiC, ten of this method's conduction edges were within about 0.8 eV, as often high as low. MgO's was about 3 eV too low, and that of an oxide of Al and Ti 1.5 eV too high. So a change in the barrier for electrons between insulators was no better than predicting none.", "caveats": ["By our own rule, a cell is partly crystallised if its cations' strongest Bragg peak is over half a perfect crystal's. Glassy ones have 0.15 to 0.4 of it, and some lie between.", "The hybrid's gaps of these glasses can miss those of real films by about 2 eV either way. Silica's is 9.9 eV against a measured 8.9 (Afanas'ev and Stesmans, 2000), and MgO's barriers on GaN are 2.3 eV for holes and 0.1 for electrons, against a measured 1.2 and 2.8 (Supardan and colleagues, 2019)."], "quench_ps": 13.8, "partly_crystallised": false, "strongest_bragg_peak_of_the_cations": 0.387, "barriers_ev": {"electrons": 1.402, "holes": 1.217}, "r2scan_gap_at_one_k_point_ev": 2.392, "largest_force_left_ev_angstrom": 0.066, "structure_from_learned_potential": {"lattice_angstrom": [[9.567, 5.524, 0.0], [-9.567, 5.524, 0.0], [0.0, 0.0, 46.607]], "sites_fractional": [["Ga", 0.0014, 0.5038, 0.6017], ["Ga", 0.1682, 0.8352, 0.6019], ["Ga", 0.0031, 0.0052, 0.6033], ["Ga", 0.1693, 0.3343, 0.6025], ["Ga", 0.3291, 0.6664, 0.6009], ["Ga", 0.3325, 0.1677, 0.6032], ["Ga", 0.5, 0.5022, 0.6022], ["Ga", 0.6695, 0.835, 0.6007], ["Ga", 0.5034, 0.0049, 0.6018], ["Ga", 0.6705, 0.3349, 0.6011], ["Ga", 0.831, 0.6656, 0.6012], ["Ga", 0.8353, 0.1672, 0.6023], ["N", 0.165, 0.669, 0.5872], ["N", 0.3345, 0.0024, 0.5883], ["N", 0.1676, 0.1676, 0.5881], ["N", 0.3335, 0.5016, 0.5878], ["N", 0.5003, 0.8343, 0.5893], ["N", 0.5011, 0.3342, 0.5896], ["N", 0.6662, 0.6675, 0.5875], ["N", 0.8364, 0.0022, 0.588], ["N", 0.671, 0.1689, 0.5876], ["N", 0.8351, 0.5019, 0.5873], ["N", 0.9998, 0.8358, 0.5899], ["N", 0.0017, 0.3357, 0.5896], ["Ga", 0.1662, 0.667, 0.5459], ["Ga", 0.3334, 0.0005, 0.5465], ["Ga", 0.1668, 0.1666, 0.5465], ["Ga", 0.3333, 0.4999, 0.5463], ["Ga", 0.5, 0.8335, 0.5465], ["Ga", 0.4998, 0.3332, 0.5469], ["Ga", 0.6664, 0.6664, 0.546], ["Ga", 0.8344, 0.0006, 0.5463], ["Ga", 0.6675, 0.167, 0.5461], ["Ga", 0.8338, 0.5002, 0.5459], ["Ga", 0.0001, 0.8341, 0.5469], ["Ga", 0.0004, 0.3337, 0.5468], ["N", 0.0, 0.5, 0.5326], ["N", 0.1667, 0.8333, 0.5326], ["N", 0.0, 0.0, 0.5326], ["N", 0.1667, 0.3333, 0.5326], ["N", 0.3333, 0.6667, 0.5326], ["N", 0.3333, 0.1667, 0.5326], ["N", 0.5, 0.5, 0.5326], ["N", 0.6667, 0.8333, 0.5326], ["N", 0.5, 0.0, 0.5326], ["N", 0.6667, 0.3333, 0.5326], ["N", 0.8333, 0.6667, 0.5326], ["N", 0.8333, 0.1667, 0.5326], ["Ga", 0.0, 0.5, 0.4906], ["Ga", 0.1667, 0.8333, 0.4906], ["Ga", 0.0, 0.0, 0.4906], ["Ga", 0.1667, 0.3333, 0.4906], ["Ga", 0.3333, 0.6667, 0.4906], ["Ga", 0.3333, 0.1667, 0.4906], ["Ga", 0.5, 0.5, 0.4906], ["Ga", 0.6667, 0.8333, 0.4906], ["Ga", 0.5, 0.0, 0.4906], ["Ga", 0.6667, 0.3333, 0.4906], ["Ga", 0.8333, 0.6667, 0.4906], ["Ga", 0.8333, 0.1667, 0.4906], ["N", 0.1667, 0.6667, 0.4768], ["N", 0.3333, 1.0, 0.4768], ["N", 0.1667, 0.1667, 0.4768], ["N", 0.3333, 0.5, 0.4768], ["N", 0.5, 0.8333, 0.4768], ["N", 0.5, 0.3333, 0.4768], ["N", 0.6667, 0.6667, 0.4768], ["N", 0.8333, 1.0, 0.4768], ["N", 0.6667, 0.1667, 0.4768], ["N", 0.8333, 0.5, 0.4768], ["N", 0.0, 0.8333, 0.4768], ["N", 1.0, 0.3333, 0.4768], ["Ga", 0.1667, 0.6667, 0.4348], ["Ga", 0.3333, 1.0, 0.4348], ["Ga", 0.1667, 0.1667, 0.4348], ["Ga", 0.3333, 0.5, 0.4348], ["Ga", 0.5, 0.8333, 0.4348], ["Ga", 0.5, 0.3333, 0.4348], ["Ga", 0.6667, 0.6667, 0.4348], ["Ga", 0.8333, 1.0, 0.4348], ["Ga", 0.6667, 0.1667, 0.4348], ["Ga", 0.8333, 0.5, 0.4348], ["Ga", 0.0, 0.8333, 0.4348], ["Ga", 1.0, 0.3333, 0.4348], ["N", 0.0, 0.5, 0.4211], ["N", 0.1667, 0.8333, 0.4211], ["N", 0.0, 0.0, 0.4211], ["N", 0.1667, 0.3333, 0.4211], ["N", 0.3333, 0.6667, 0.4211], ["N", 0.3333, 0.1667, 0.4211], ["N", 0.5, 0.5, 0.4211], ["N", 0.6667, 0.8333, 0.4211], ["N", 0.5, 0.0, 0.4211], ["N", 0.6667, 0.3333, 0.4211], ["N", 0.8333, 0.6667, 0.4211], ["N", 0.8333, 0.1667, 0.4211], ["Ga", 0.0, 0.5, 0.3791], ["Ga", 0.1667, 0.8333, 0.3791], ["Ga", 0.0, 0.0, 0.3791], ["Ga", 0.1667, 0.3333, 0.3791], ["Ga", 0.3333, 0.6667, 0.3791], ["Ga", 0.3333, 0.1667, 0.3791], ["Ga", 0.5, 0.5, 0.3791], ["Ga", 0.6667, 0.8333, 0.3791], ["Ga", 0.5, 0.0, 0.3791], ["Ga", 0.6667, 0.3333, 0.3791], ["Ga", 0.8333, 0.6667, 0.3791], ["Ga", 0.8333, 0.1667, 0.3791], ["N", 0.1667, 0.6667, 0.3654], ["N", 0.3333, 1.0, 0.3654], ["N", 0.1667, 0.1667, 0.3654], ["N", 0.3333, 0.5, 0.3654], ["N", 0.5, 0.8333, 0.3654], ["N", 0.5, 0.3333, 0.3654], ["N", 0.6667, 0.6667, 0.3654], ["N", 0.8333, 1.0, 0.3654], ["N", 0.6667, 0.1667, 0.3654], ["N", 0.8333, 0.5, 0.3654], ["N", 0.0, 0.8333, 0.3654], ["N", 1.0, 0.3333, 0.3654], ["H", 0.3333, 1.0, 0.3435], ["H", 0.1667, 0.1667, 0.3435], ["H", 0.3333, 0.5, 0.3435], ["H", 0.5, 0.8333, 0.3435], ["H", 0.6667, 0.6667, 0.3435], ["H", 0.6667, 0.1667, 0.3435], ["H", 0.8333, 0.5, 0.3435], ["H", 0.0, 0.8333, 0.3435], ["H", 1.0, 0.3333, 0.3435], ["Ga", 0.0017, 0.5061, 1.0], ["Ga", 0.1695, 0.8391, 0.0005], ["Ga", 0.0019, 0.0074, 0.0008], ["Ga", 0.1659, 0.3375, 0.9996], ["Ga", 0.3349, 0.6749, 0.0002], ["Ga", 0.3368, 0.172, 0.9993], ["Ga", 0.5003, 0.5039, 0.9996], ["Ga", 0.6692, 0.8404, 0.002], ["Ga", 0.5006, 0.0061, 0.999], ["Ga", 0.6672, 0.3374, 0.9989], ["Ga", 0.8356, 0.6709, 0.0023], ["Ga", 0.833, 0.1711, 0.0016], ["N", 0.1681, 0.6726, 0.0144], ["N", 0.3351, 0.0048, 0.014], ["N", 0.1703, 0.1735, 0.0136], ["N", 0.3337, 0.5054, 0.0126], ["N", 0.5018, 0.8399, 0.0135], ["N", 0.5007, 0.3388, 0.0135], ["N", 0.6673, 0.6703, 0.0142], ["N", 0.8358, 0.0049, 0.0148], ["N", 0.6659, 0.1695, 0.0136], ["N", 0.8338, 0.5029, 0.0138], ["N", 0.0022, 0.8399, 0.0138], ["N", 0.0004, 0.3389, 0.014], ["Ga", 0.1668, 0.6674, 0.0558], ["Ga", 0.3339, 0.0008, 0.0555], ["Ga", 0.1679, 0.168, 0.0555], ["Ga", 0.3334, 0.5006, 0.0552], ["Ga", 0.4999, 0.8345, 0.0556], ["Ga", 0.5001, 0.3339, 0.0553], ["Ga", 0.6663, 0.6665, 0.056], ["Ga", 0.8341, 0.0007, 0.0563], ["Ga", 0.6661, 0.1668, 0.0555], ["Ga", 0.8332, 0.4995, 0.0556], ["Ga", 0.0009, 0.8346, 0.0559], ["Ga", 0.0005, 0.3344, 0.0557], ["N", 0.0, 0.5, 0.0695], ["N", 0.1667, 0.8333, 0.0695], ["N", 0.0, 0.0, 0.0695], ["N", 0.1667, 0.3333, 0.0695], ["N", 0.3333, 0.6667, 0.0695], ["N", 0.3333, 0.1667, 0.0695], ["N", 0.5, 0.5, 0.0695], ["N", 0.6667, 0.8333, 0.0695], ["N", 0.5, 0.0, 0.0695], ["N", 0.6667, 0.3333, 0.0695], ["N", 0.8333, 0.6667, 0.0695], ["N", 0.8333, 0.1667, 0.0695], ["Ga", 0.0, 0.5, 0.1114], ["Ga", 0.1667, 0.8333, 0.1114], ["Ga", 0.0, 0.0, 0.1114], ["Ga", 0.1667, 0.3333, 0.1114], ["Ga", 0.3333, 0.6667, 0.1114], ["Ga", 0.3333, 0.1667, 0.1114], ["Ga", 0.5, 0.5, 0.1114], ["Ga", 0.6667, 0.8333, 0.1114], ["Ga", 0.5, 0.0, 0.1114], ["Ga", 0.6667, 0.3333, 0.1114], ["Ga", 0.8333, 0.6667, 0.1114], ["Ga", 0.8333, 0.1667, 0.1114], ["N", 0.1667, 0.6667, 0.1252], ["N", 0.3333, 1.0, 0.1252], ["N", 0.1667, 0.1667, 0.1252], ["N", 0.3333, 0.5, 0.1252], ["N", 0.5, 0.8333, 0.1252], ["N", 0.5, 0.3333, 0.1252], ["N", 0.6667, 0.6667, 0.1252], ["N", 0.8333, 1.0, 0.1252], ["N", 0.6667, 0.1667, 0.1252], ["N", 0.8333, 0.5, 0.1252], ["N", 0.0, 0.8333, 0.1252], ["N", 1.0, 0.3333, 0.1252], ["Ga", 0.1667, 0.6667, 0.1672], ["Ga", 0.3333, 1.0, 0.1672], ["Ga", 0.1667, 0.1667, 0.1672], ["Ga", 0.3333, 0.5, 0.1672], ["Ga", 0.5, 0.8333, 0.1672], ["Ga", 0.5, 0.3333, 0.1672], ["Ga", 0.6667, 0.6667, 0.1672], ["Ga", 0.8333, 1.0, 0.1672], ["Ga", 0.6667, 0.1667, 0.1672], ["Ga", 0.8333, 0.5, 0.1672], ["Ga", 0.0, 0.8333, 0.1672], ["Ga", 1.0, 0.3333, 0.1672], ["N", 0.0, 0.5, 0.1809], ["N", 0.1667, 0.8333, 0.1809], ["N", 0.0, 0.0, 0.1809], ["N", 0.1667, 0.3333, 0.1809], ["N", 0.3333, 0.6667, 0.1809], ["N", 0.3333, 0.1667, 0.1809], ["N", 0.5, 0.5, 0.1809], ["N", 0.6667, 0.8333, 0.1809], ["N", 0.5, 0.0, 0.1809], ["N", 0.6667, 0.3333, 0.1809], ["N", 0.8333, 0.6667, 0.1809], ["N", 0.8333, 0.1667, 0.1809], ["Ga", 0.0, 0.5, 0.2229], ["Ga", 0.1667, 0.8333, 0.2229], ["Ga", 0.0, 0.0, 0.2229], ["Ga", 0.1667, 0.3333, 0.2229], ["Ga", 0.3333, 0.6667, 0.2229], ["Ga", 0.3333, 0.1667, 0.2229], ["Ga", 0.5, 0.5, 0.2229], ["Ga", 0.6667, 0.8333, 0.2229], ["Ga", 0.5, 0.0, 0.2229], ["Ga", 0.6667, 0.3333, 0.2229], ["Ga", 0.8333, 0.6667, 0.2229], ["Ga", 0.8333, 0.1667, 0.2229], ["N", 0.1667, 0.6667, 0.2366], ["N", 0.3333, 1.0, 0.2366], ["N", 0.1667, 0.1667, 0.2366], ["N", 0.3333, 0.5, 0.2366], ["N", 0.5, 0.8333, 0.2366], ["N", 0.5, 0.3333, 0.2366], ["N", 0.6667, 0.6667, 0.2366], ["N", 0.8333, 1.0, 0.2366], ["N", 0.6667, 0.1667, 0.2366], ["N", 0.8333, 0.5, 0.2366], ["N", 0.0, 0.8333, 0.2366], ["N", 1.0, 0.3333, 0.2366], ["H", 0.3333, 1.0, 0.2585], ["H", 0.1667, 0.1667, 0.2585], ["H", 0.3333, 0.5, 0.2585], ["H", 0.5, 0.8333, 0.2585], ["H", 0.6667, 0.6667, 0.2585], ["H", 0.6667, 0.1667, 0.2585], ["H", 0.8333, 0.5, 0.2585], ["H", 0.0, 0.8333, 0.2585], ["H", 1.0, 0.3333, 0.2585], ["Sc", 0.9299, 0.8274, 0.8217], ["O", 0.3113, 0.1129, 0.7617], ["Ta", 0.3853, 0.3255, 0.7642], ["Ta", 0.4176, 0.0989, 0.7263], ["O", 0.0777, 0.0009, 0.8017], ["O", 0.6167, 0.2094, 0.7447], ["Sc", 0.3465, 0.0085, 0.6634], ["Sc", 0.3729, 0.6977, 0.8743], ["Sc", 0.1863, 0.1907, 0.6688], ["O", 0.9896, 0.7085, 0.85], ["O", 0.5197, 0.5339, 0.9597], ["O", 0.8514, 0.5228, 0.9125], ["O", 0.5167, 0.0381, 0.6404], ["O", 0.7579, 0.6239, 0.7428], ["O", 0.6064, 0.1553, 0.8078], ["O", 0.0195, 0.0391, 0.9608], ["Ta", 0.8452, 0.3653, 0.9001], ["O", 0.7305, 0.7544, 0.7988], ["O", 0.5589, 0.4348, 0.7788], ["O", 0.1439, 0.3413, 0.9599], ["O", 0.1871, 0.8339, 0.6416], ["O", 0.9996, 0.5309, 0.6418], ["O", 0.0047, 0.0321, 0.6438], ["O", 0.3099, 0.5116, 0.9054], ["O", 0.8655, 0.4362, 0.7578], ["O", 0.6672, 0.2227, 0.9036], ["O", 0.494, 0.6353, 0.8511], ["O", 0.4167, 0.931, 0.7383], ["Sc", 0.0003, 0.6809, 0.9362], ["O", 0.9989, 0.6617, 0.686], ["O", 0.8241, 0.8404, 0.6892], ["Ta", 0.9834, 0.1088, 0.7361], ["O", 0.0084, 0.74, 0.7916], ["Ta", 0.3137, 0.3451, 0.8978], ["O", 0.6963, 0.0088, 0.689], ["Ta", 0.3487, 0.8494, 0.9338], ["Sc", 0.3391, 0.4788, 0.8267], ["O", 0.4976, 0.5255, 0.6412], ["Sc", 0.6539, 0.6642, 0.6665], ["O", 0.3128, 0.9846, 0.9118], ["Ta", 0.6801, 0.6877, 0.9447], ["O", 0.2612, 0.0531, 0.701], ["O", 0.9891, 0.3385, 0.9169], ["Sc", 0.6907, 0.416, 0.7281], ["O", 0.3382, 0.1595, 0.9599], ["Sc", 0.4118, 0.7842, 0.7696], ["O", 0.1494, 0.2614, 0.7476], ["O", 0.2927, 0.3015, 0.8019], ["O", 0.8498, 0.1319, 0.7552], ["Sc", 0.2318, 0.4572, 0.7259], ["O", 0.324, 0.6931, 0.9606], ["O", 0.1879, 0.5487, 0.6923], ["Sc", 0.1648, 0.8826, 0.8751], ["Sc", 0.8805, 0.893, 0.8865], ["Sc", 0.1303, 0.9217, 0.7686], ["O", 0.4645, 0.3349, 0.9094], ["Sc", 0.5143, 0.8477, 0.7057], ["O", 0.3256, 0.8823, 0.7948], ["Ta", 0.6096, 0.7894, 0.8241], ["O", 0.1645, 0.8485, 0.9603], ["O", 0.6814, 0.837, 0.9622], ["O", 0.1972, 0.6024, 0.7578], ["O", 0.3956, 0.4913, 0.7493], ["O", 0.497, 0.6775, 0.6864], ["Sc", 0.7398, 0.219, 0.773], ["Sc", 0.9035, 0.7456, 0.7153], ["Sc", 0.218, 0.1283, 0.8309], ["O", 0.0662, 0.7495, 0.7401], ["O", 0.5488, 0.7756, 0.7431], ["Ta", 0.8336, 0.5052, 0.6648], ["O", 0.9187, 0.4217, 0.8624], ["O", 0.78, 0.8601, 0.8476], ["O", 0.8251, 0.1412, 0.6424], ["O", 0.1642, 0.1887, 0.9149], ["O", 0.8364, 0.6841, 0.9614], ["Ta", 0.0297, 0.605, 0.7674], ["O", 0.0208, 0.5361, 0.9611], ["O", 0.2743, 0.3619, 0.6945], ["O", 0.2098, 0.5262, 0.8472], ["O", 0.7134, 0.7268, 0.9065], ["O", 0.3375, 0.0411, 0.8424], ["O", 0.7874, 0.3611, 0.6931], ["O", 0.7062, 0.844, 0.6405], ["O", 0.516, 0.1226, 0.6914], ["Ta", 0.9797, 0.1681, 0.9382], ["O", 0.0268, 0.8537, 0.9095], ["Ta", 0.8347, 0.9912, 0.6656], ["O", 0.8834, 0.0457, 0.9085], ["Sc", 0.6069, 0.6427, 0.764], ["O", 0.3114, 0.1508, 0.6428], ["O", 0.5811, 0.9113, 0.7979], ["Sc", 0.5165, 0.2056, 0.9342], ["O", 0.71, 0.3433, 0.6404], ["O", 0.4584, 0.8259, 0.9082], ["O", 0.1907, 0.333, 0.6414], ["O", 0.2321, 0.7542, 0.8593], ["O", 0.1722, 0.6868, 0.9159], ["Sc", 0.6814, 0.1723, 0.6664], ["Sc", 0.3317, 0.5113, 0.6639], ["O", 0.2837, 0.6407, 0.6397], ["Ta", 0.4605, 0.9888, 0.8222], ["O", 0.0325, 0.5318, 0.8065], ["Sc", 0.1701, 0.518, 0.9383], ["O", 0.4733, 0.3077, 0.7275], ["O", 0.3308, 0.8293, 0.6852], ["O", 0.7988, 0.6313, 0.6402], ["O", 0.9829, 0.9417, 0.7429], ["O", 0.7243, 0.5538, 0.6914], ["O", 0.508, 0.88, 0.8482], ["O", 0.065, 0.9797, 0.8577], ["O", 0.2914, 0.3111, 0.858], ["O", 0.4776, 0.998, 0.9589], ["Sc", 0.1733, 0.019, 0.9375], ["O", 0.9884, 0.1265, 0.6958], ["Ta", 0.0659, 0.5848, 0.8443], ["Ta", 0.1727, 0.6799, 0.6678], ["O", 0.453, 0.6424, 0.798], ["O", 0.6531, 0.3225, 0.9607], ["O", 0.8435, 0.1559, 0.9624]]}, "structure_after_r2scan": {"lattice_angstrom": [[9.567, 5.524, 0.0], [-9.567, 5.524, 0.0], [0.0, 0.0, 46.607]], "sites_fractional": [["Ga", 0.9998, 0.5001, 0.6016], ["Ga", 0.1668, 0.8314, 0.6022], ["Ga", 0.0011, 0.0016, 0.6029], ["Ga", 0.1678, 0.3311, 0.602], ["Ga", 0.3278, 0.6628, 0.6009], ["Ga", 0.3306, 0.1636, 0.6035], ["Ga", 0.4987, 0.4988, 0.602], ["Ga", 0.668, 0.8313, 0.6006], ["Ga", 0.5015, 0.0017, 0.6017], ["Ga", 0.6693, 0.3313, 0.6011], ["Ga", 0.8296, 0.6617, 0.6013], ["Ga", 0.8332, 0.1631, 0.6024], ["N", 0.1639, 0.6657, 0.5872], ["N", 0.3325, 0.9989, 0.5883], ["N", 0.1665, 0.1644, 0.588], ["N", 0.3324, 0.4987, 0.5876], ["N", 0.4989, 0.8312, 0.5893], ["N", 0.4996, 0.3304, 0.5896], ["N", 0.6653, 0.6643, 0.5875], ["N", 0.8346, 0.9988, 0.5879], ["N", 0.6696, 0.1654, 0.5876], ["N", 0.834, 0.4986, 0.5872], ["N", 0.9985, 0.8324, 0.5899], ["N", 0.9996, 0.3319, 0.5894], ["Ga", 0.1661, 0.6668, 0.546], ["Ga", 0.3332, 0.0003, 0.5466], ["Ga", 0.1669, 0.1663, 0.5465], ["Ga", 0.3332, 0.4997, 0.5462], ["Ga", 0.4998, 0.8332, 0.5467], ["Ga", 0.4996, 0.3326, 0.547], ["Ga", 0.6664, 0.6661, 0.546], ["Ga", 0.8341, 0.0004, 0.5463], ["Ga", 0.6674, 0.1666, 0.5462], ["Ga", 0.8336, 0.4999, 0.546], ["Ga", 1.0, 0.8336, 0.547], ["Ga", 1.0, 0.3332, 0.5469], ["N", 0.0, 0.5, 0.5326], ["N", 0.1667, 0.8333, 0.5326], ["N", 0.0, 0.0, 0.5326], ["N", 0.1667, 0.3333, 0.5326], ["N", 0.3333, 0.6667, 0.5326], ["N", 0.3333, 0.1667, 0.5326], ["N", 0.5, 0.5, 0.5326], ["N", 0.6667, 0.8333, 0.5326], ["N", 0.5, 0.0, 0.5326], ["N", 0.6667, 0.3333, 0.5326], ["N", 0.8333, 0.6667, 0.5326], ["N", 0.8333, 0.1667, 0.5326], ["Ga", 0.0, 0.5, 0.4906], ["Ga", 0.1667, 0.8333, 0.4906], ["Ga", 0.0, 0.0, 0.4906], ["Ga", 0.1667, 0.3333, 0.4906], ["Ga", 0.3333, 0.6667, 0.4906], ["Ga", 0.3333, 0.1667, 0.4906], ["Ga", 0.5, 0.5, 0.4906], ["Ga", 0.6667, 0.8333, 0.4906], ["Ga", 0.5, 0.0, 0.4906], ["Ga", 0.6667, 0.3333, 0.4906], ["Ga", 0.8333, 0.6667, 0.4906], ["Ga", 0.8333, 0.1667, 0.4906], ["N", 0.1667, 0.6667, 0.4768], ["N", 0.3333, 1.0, 0.4768], ["N", 0.1667, 0.1667, 0.4768], ["N", 0.3333, 0.5, 0.4768], ["N", 0.5, 0.8333, 0.4768], ["N", 0.5, 0.3333, 0.4768], ["N", 0.6667, 0.6667, 0.4768], ["N", 0.8333, 1.0, 0.4768], ["N", 0.6667, 0.1667, 0.4768], ["N", 0.8333, 0.5, 0.4768], ["N", 0.0, 0.8333, 0.4768], ["N", 1.0, 0.3333, 0.4768], ["Ga", 0.1667, 0.6667, 0.4348], ["Ga", 0.3333, 1.0, 0.4348], ["Ga", 0.1667, 0.1667, 0.4348], ["Ga", 0.3333, 0.5, 0.4348], ["Ga", 0.5, 0.8333, 0.4348], ["Ga", 0.5, 0.3333, 0.4348], ["Ga", 0.6667, 0.6667, 0.4348], ["Ga", 0.8333, 1.0, 0.4348], ["Ga", 0.6667, 0.1667, 0.4348], ["Ga", 0.8333, 0.5, 0.4348], ["Ga", 0.0, 0.8333, 0.4348], ["Ga", 1.0, 0.3333, 0.4348], ["N", 0.0, 0.5, 0.4211], ["N", 0.1667, 0.8333, 0.4211], ["N", 0.0, 0.0, 0.4211], ["N", 0.1667, 0.3333, 0.4211], ["N", 0.3333, 0.6667, 0.4211], ["N", 0.3333, 0.1667, 0.4211], ["N", 0.5, 0.5, 0.4211], ["N", 0.6667, 0.8333, 0.4211], ["N", 0.5, 0.0, 0.4211], ["N", 0.6667, 0.3333, 0.4211], ["N", 0.8333, 0.6667, 0.4211], ["N", 0.8333, 0.1667, 0.4211], ["Ga", 0.0, 0.5, 0.3791], ["Ga", 0.1667, 0.8333, 0.3791], ["Ga", 0.0, 0.0, 0.3791], ["Ga", 0.1667, 0.3333, 0.3791], ["Ga", 0.3333, 0.6667, 0.3791], ["Ga", 0.3333, 0.1667, 0.3791], ["Ga", 0.5, 0.5, 0.3791], ["Ga", 0.6667, 0.8333, 0.3791], ["Ga", 0.5, 0.0, 0.3791], ["Ga", 0.6667, 0.3333, 0.3791], ["Ga", 0.8333, 0.6667, 0.3791], ["Ga", 0.8333, 0.1667, 0.3791], ["N", 0.1667, 0.6667, 0.3654], ["N", 0.3333, 1.0, 0.3654], ["N", 0.1667, 0.1667, 0.3654], ["N", 0.3333, 0.5, 0.3654], ["N", 0.5, 0.8333, 0.3654], ["N", 0.5, 0.3333, 0.3654], ["N", 0.6667, 0.6667, 0.3654], ["N", 0.8333, 1.0, 0.3654], ["N", 0.6667, 0.1667, 0.3654], ["N", 0.8333, 0.5, 0.3654], ["N", 0.0, 0.8333, 0.3654], ["N", 1.0, 0.3333, 0.3654], ["H", 0.3333, 1.0, 0.3435], ["H", 0.1667, 0.1667, 0.3435], ["H", 0.3333, 0.5, 0.3435], ["H", 0.5, 0.8333, 0.3435], ["H", 0.6667, 0.6667, 0.3435], ["H", 0.6667, 0.1667, 0.3435], ["H", 0.8333, 0.5, 0.3435], ["H", 0.0, 0.8333, 0.3435], ["H", 1.0, 0.3333, 0.3435], ["Ga", 0.001, 0.5027, 0.0001], ["Ga", 0.169, 0.836, 0.0005], ["Ga", 0.0014, 0.0043, 0.0008], ["Ga", 0.1648, 0.3338, 0.9996], ["Ga", 0.3336, 0.6713, 0.0004], ["Ga", 0.3361, 0.1685, 0.999], ["Ga", 0.4992, 0.5006, 0.9994], ["Ga", 0.6687, 0.8375, 0.0016], ["Ga", 0.4997, 0.0027, 0.9989], ["Ga", 0.6664, 0.334, 0.9986], ["Ga", 0.8352, 0.6681, 0.0024], ["Ga", 0.8325, 0.1679, 0.0012], ["N", 0.1674, 0.6698, 0.0145], ["N", 0.3347, 0.0019, 0.0139], ["N", 0.1699, 0.1704, 0.0135], ["N", 0.3329, 0.5022, 0.0127], ["N", 0.5014, 0.8369, 0.0134], ["N", 0.5001, 0.3359, 0.0133], ["N", 0.6667, 0.6676, 0.0142], ["N", 0.8353, 0.002, 0.0146], ["N", 0.6655, 0.1665, 0.0135], ["N", 0.833, 0.5001, 0.0137], ["N", 0.0018, 0.8372, 0.0137], ["N", 0.9996, 0.3356, 0.014], ["Ga", 0.1666, 0.6671, 0.0559], ["Ga", 0.3338, 0.0005, 0.0555], ["Ga", 0.1679, 0.1677, 0.0554], ["Ga", 0.3333, 0.5001, 0.0552], ["Ga", 0.4999, 0.8343, 0.0555], ["Ga", 0.5, 0.3335, 0.0551], ["Ga", 0.6662, 0.6663, 0.0559], ["Ga", 0.8339, 0.0004, 0.0561], ["Ga", 0.666, 0.1665, 0.0554], ["Ga", 0.833, 0.4991, 0.0556], ["Ga", 0.0008, 0.8343, 0.0558], ["Ga", 0.0002, 0.3339, 0.0557], ["N", 0.0, 0.5, 0.0695], ["N", 0.1667, 0.8333, 0.0695], ["N", 0.0, 0.0, 0.0695], ["N", 0.1667, 0.3333, 0.0695], ["N", 0.3333, 0.6667, 0.0695], ["N", 0.3333, 0.1667, 0.0695], ["N", 0.5, 0.5, 0.0695], ["N", 0.6667, 0.8333, 0.0695], ["N", 0.5, 0.0, 0.0695], ["N", 0.6667, 0.3333, 0.0695], ["N", 0.8333, 0.6667, 0.0695], ["N", 0.8333, 0.1667, 0.0695], ["Ga", 0.0, 0.5, 0.1114], ["Ga", 0.1667, 0.8333, 0.1114], ["Ga", 0.0, 0.0, 0.1114], ["Ga", 0.1667, 0.3333, 0.1114], ["Ga", 0.3333, 0.6667, 0.1114], ["Ga", 0.3333, 0.1667, 0.1114], ["Ga", 0.5, 0.5, 0.1114], ["Ga", 0.6667, 0.8333, 0.1114], ["Ga", 0.5, 0.0, 0.1114], ["Ga", 0.6667, 0.3333, 0.1114], ["Ga", 0.8333, 0.6667, 0.1114], ["Ga", 0.8333, 0.1667, 0.1114], ["N", 0.1667, 0.6667, 0.1252], ["N", 0.3333, 1.0, 0.1252], ["N", 0.1667, 0.1667, 0.1252], ["N", 0.3333, 0.5, 0.1252], ["N", 0.5, 0.8333, 0.1252], ["N", 0.5, 0.3333, 0.1252], ["N", 0.6667, 0.6667, 0.1252], ["N", 0.8333, 1.0, 0.1252], ["N", 0.6667, 0.1667, 0.1252], ["N", 0.8333, 0.5, 0.1252], ["N", 0.0, 0.8333, 0.1252], ["N", 1.0, 0.3333, 0.1252], ["Ga", 0.1667, 0.6667, 0.1672], ["Ga", 0.3333, 1.0, 0.1672], ["Ga", 0.1667, 0.1667, 0.1672], ["Ga", 0.3333, 0.5, 0.1672], ["Ga", 0.5, 0.8333, 0.1672], ["Ga", 0.5, 0.3333, 0.1672], ["Ga", 0.6667, 0.6667, 0.1672], ["Ga", 0.8333, 1.0, 0.1672], ["Ga", 0.6667, 0.1667, 0.1672], ["Ga", 0.8333, 0.5, 0.1672], ["Ga", 0.0, 0.8333, 0.1672], ["Ga", 1.0, 0.3333, 0.1672], ["N", 0.0, 0.5, 0.1809], ["N", 0.1667, 0.8333, 0.1809], ["N", 0.0, 0.0, 0.1809], ["N", 0.1667, 0.3333, 0.1809], ["N", 0.3333, 0.6667, 0.1809], ["N", 0.3333, 0.1667, 0.1809], ["N", 0.5, 0.5, 0.1809], ["N", 0.6667, 0.8333, 0.1809], ["N", 0.5, 0.0, 0.1809], ["N", 0.6667, 0.3333, 0.1809], ["N", 0.8333, 0.6667, 0.1809], ["N", 0.8333, 0.1667, 0.1809], ["Ga", 0.0, 0.5, 0.2229], ["Ga", 0.1667, 0.8333, 0.2229], ["Ga", 0.0, 0.0, 0.2229], ["Ga", 0.1667, 0.3333, 0.2229], ["Ga", 0.3333, 0.6667, 0.2229], ["Ga", 0.3333, 0.1667, 0.2229], ["Ga", 0.5, 0.5, 0.2229], ["Ga", 0.6667, 0.8333, 0.2229], ["Ga", 0.5, 0.0, 0.2229], ["Ga", 0.6667, 0.3333, 0.2229], ["Ga", 0.8333, 0.6667, 0.2229], ["Ga", 0.8333, 0.1667, 0.2229], ["N", 0.1667, 0.6667, 0.2366], ["N", 0.3333, 1.0, 0.2366], ["N", 0.1667, 0.1667, 0.2366], ["N", 0.3333, 0.5, 0.2366], ["N", 0.5, 0.8333, 0.2366], ["N", 0.5, 0.3333, 0.2366], ["N", 0.6667, 0.6667, 0.2366], ["N", 0.8333, 1.0, 0.2366], ["N", 0.6667, 0.1667, 0.2366], ["N", 0.8333, 0.5, 0.2366], ["N", 0.0, 0.8333, 0.2366], ["N", 1.0, 0.3333, 0.2366], ["H", 0.3333, 1.0, 0.2585], ["H", 0.1667, 0.1667, 0.2585], ["H", 0.3333, 0.5, 0.2585], ["H", 0.5, 0.8333, 0.2585], ["H", 0.6667, 0.6667, 0.2585], ["H", 0.6667, 0.1667, 0.2585], ["H", 0.8333, 0.5, 0.2585], ["H", 0.0, 0.8333, 0.2585], ["H", 1.0, 0.3333, 0.2585], ["Sc", 0.9273, 0.8101, 0.822], ["O", 0.3077, 0.0955, 0.7621], ["Ta", 0.3835, 0.3081, 0.7642], ["Ta", 0.4126, 0.0804, 0.7267], ["O", 0.0732, 0.985, 0.8022], ["O", 0.6123, 0.1961, 0.7448], ["Sc", 0.3413, 0.9981, 0.6639], ["Sc", 0.374, 0.6827, 0.8748], ["Sc", 0.1778, 0.1831, 0.6676], ["O", 0.9937, 0.6977, 0.8498], ["O", 0.5188, 0.5252, 0.9595], ["O", 0.8527, 0.5136, 0.9122], ["O", 0.5117, 0.0315, 0.6402], ["O", 0.7515, 0.6102, 0.7421], ["O", 0.5973, 0.1346, 0.8078], ["O", 0.0188, 0.0305, 0.9608], ["Ta", 0.844, 0.3547, 0.9], ["O", 0.7265, 0.7343, 0.7991], ["O", 0.5601, 0.4142, 0.7776], ["O", 0.1436, 0.3333, 0.9599], ["O", 0.1839, 0.8244, 0.6416], ["O", 0.996, 0.5213, 0.6416], ["O", 0.9991, 0.0245, 0.6431], ["O", 0.3093, 0.5006, 0.9057], ["O", 0.8615, 0.4239, 0.7579], ["O", 0.6656, 0.2127, 0.903], ["O", 0.4935, 0.6172, 0.8515], ["O", 0.4146, 0.9135, 0.7386], ["Sc", 0.9981, 0.6712, 0.9363], ["O", 0.995, 0.6506, 0.6856], ["O", 0.8212, 0.8293, 0.6884], ["Ta", 0.972, 0.0948, 0.7356], ["O", 0.0022, 0.7256, 0.7911], ["Ta", 0.3145, 0.3347, 0.8978], ["O", 0.6897, 0.995, 0.6886], ["Ta", 0.3476, 0.8398, 0.934], ["Sc", 0.338, 0.4618, 0.827], ["O", 0.4937, 0.5166, 0.6408], ["Sc", 0.6502, 0.6533, 0.6664], ["O", 0.3127, 0.9748, 0.9119], ["Ta", 0.6793, 0.6795, 0.9448], ["O", 0.2553, 0.0298, 0.7021], ["O", 0.9892, 0.3299, 0.9167], ["Sc", 0.6835, 0.4018, 0.728], ["O", 0.3376, 0.1509, 0.9598], ["Sc", 0.4083, 0.7658, 0.7701], ["O", 0.1376, 0.2465, 0.7469], ["O", 0.2929, 0.2859, 0.802], ["O", 0.8384, 0.1168, 0.7547], ["Sc", 0.228, 0.4432, 0.7261], ["O", 0.3222, 0.6836, 0.9608], ["O", 0.1844, 0.5372, 0.6921], ["Sc", 0.1662, 0.8695, 0.8751], ["Sc", 0.8831, 0.884, 0.8866], ["Sc", 0.1191, 0.9073, 0.7679], ["O", 0.4652, 0.3244, 0.9092], ["Sc", 0.5085, 0.8341, 0.7062], ["O", 0.3216, 0.8585, 0.796], ["Ta", 0.6079, 0.7711, 0.8245], ["O", 0.1641, 0.8404, 0.9604], ["O", 0.682, 0.8298, 0.962], ["O", 0.1932, 0.5877, 0.757], ["O", 0.391, 0.4723, 0.7496], ["O", 0.4937, 0.6666, 0.6861], ["Sc", 0.7336, 0.2062, 0.7734], ["Sc", 0.8989, 0.733, 0.7149], ["Sc", 0.2154, 0.112, 0.8313], ["O", 0.0603, 0.7349, 0.7398], ["O", 0.5431, 0.7564, 0.7431], ["Ta", 0.8296, 0.4946, 0.6647], ["O", 0.919, 0.4101, 0.8624], ["O", 0.7798, 0.8454, 0.8477], ["O", 0.8191, 0.131, 0.6422], ["O", 0.1645, 0.1804, 0.9151], ["O", 0.836, 0.6771, 0.9615], ["Ta", 0.0265, 0.5913, 0.7673], ["O", 0.0195, 0.527, 0.9612], ["O", 0.2702, 0.3507, 0.6941], ["O", 0.2106, 0.5121, 0.8472], ["O", 0.7146, 0.7176, 0.9067], ["O", 0.333, 0.022, 0.8426], ["O", 0.7822, 0.3491, 0.6929], ["O", 0.7012, 0.8336, 0.6401], ["O", 0.5115, 0.1081, 0.6918], ["Ta", 0.9796, 0.1601, 0.9382], ["O", 0.0273, 0.8438, 0.9095], ["Ta", 0.8292, 0.9803, 0.6655], ["O", 0.8857, 0.0388, 0.9082], ["Sc", 0.6018, 0.6255, 0.7641], ["O", 0.3047, 0.1401, 0.6429], ["O", 0.5781, 0.8918, 0.7984], ["Sc", 0.5161, 0.1956, 0.934], ["O", 0.7071, 0.3341, 0.6401], ["O", 0.4562, 0.8135, 0.9087], ["O", 0.1863, 0.3265, 0.6408], ["O", 0.2341, 0.7402, 0.8599], ["O", 0.171, 0.6779, 0.9163], ["Sc", 0.6762, 0.1618, 0.6665], ["Sc", 0.3285, 0.5024, 0.6638], ["O", 0.2806, 0.6315, 0.6395], ["Ta", 0.4565, 0.9679, 0.8229], ["O", 0.0382, 0.5246, 0.8064], ["Sc", 0.1691, 0.5089, 0.9383], ["O", 0.4654, 0.2891, 0.7269], ["O", 0.3283, 0.8175, 0.6848], ["O", 0.7957, 0.6216, 0.64], ["O", 0.9756, 0.929, 0.7423], ["O", 0.7194, 0.5416, 0.6911], ["O", 0.5083, 0.8619, 0.8489], ["O", 0.0648, 0.9668, 0.8582], ["O", 0.2912, 0.2968, 0.8583], ["O", 0.4769, 0.9899, 0.9589], ["Sc", 0.1724, 0.0098, 0.9374], ["O", 0.9811, 0.1162, 0.6952], ["Ta", 0.0682, 0.5722, 0.8444], ["Ta", 0.1693, 0.6688, 0.6678], ["O", 0.4511, 0.6239, 0.7982], ["O", 0.6533, 0.3149, 0.9604], ["O", 0.8435, 0.1489, 0.9623]]}, "definitions": "The barrier for holes is the channel's valence edge less the insulator's, and that for electrons is the insulator's conduction edge less the channel's. By our own rule, the glass's valence edge passes over one filled level for every 20 anions, which in oxides usually puts it 0.2 to 0.7 eV under the highest, and with nitrogen can put it further. Its conduction edge passes over up to as many empty levels that are spread over fewer than ten atoms.", "run_times": ["r²SCAN and HSE06 on the channel's crystal (4 atoms): 11 s on 16 vCPUs (Intel Xeon).", "melt, quench and vibrations of the glass with PET-MAD, 6 runs (104 atoms): 848 to 2,731 s each on 4 vCPUs (AMD EPYC, Intel Xeon).", "r²SCAN relaxation of the glass in the DFT code, 6 runs (104 atoms): 116 to 658 s each on 16 vCPUs (AMD EPYC, Intel Xeon).", "levels of the glass in the DFT code, once with HSE06 and twice with dielectric-dependent PBE0, 6 runs (104 atoms): 251 to 586 s each on 16 vCPUs (AMD EPYC, Intel Xeon).", "melt and quench of the insulator on the channel with PET-MAD, 10 runs (287 atoms): 589 to 1,990 s each on 16 vCPUs (AMD EPYC, Intel Xeon).", "r²SCAN relaxation of the stack in the DFT code, 10 runs (377 atoms): 336 to 905 s each on 16 vCPUs (AMD EPYC, Intel Xeon)."]}